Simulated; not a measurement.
{"formula": "Ca7Ge6", "space_group": "Pnma", "property": "electric field gradients and quadrupole couplings", "method": {"name": "r²SCAN", "program": "dft", "known_error": "In our tests on 74 crystals, none a known magnet or with a U, 83 quadrupole couplings lay typically 10% from the measured ones, but small ones can be far off, and in four salts with nearly degenerate d orbitals Fe's Mössbauer splittings were mostly 1.6 to 3 times too large."}, "notes": ["The gradients are for atoms at rest. Vzz is the tensor's principal value of largest size. A coupling is the size of eQVzz/h, for the isotope's tabulated quadrupole moment Q (Stone, IAEA, INDC(NDS)-0833, 2021). A site's number counts its element's sites in the structure's order.", "The gradients are those of the magnetic state, whose order, uneven filling of the orbitals or slight distortion can give a site a gradient or an asymmetry that the structure's symmetry forbids. Where it makes a site's atoms differ, the largest is given. An NQR line leaves out the hyperfine field of that order, which would split it."], "caution": "Some of these results are doubtful; see the notes after them.", "values": {"sites": {"Ca1": {"Vzz_1e21_V_per_m2": -2.16, "asymmetry": 0.44, "Vzz_axis": "towards a neighbouring Ge", "isotope": "43Ca", "quadrupole_coupling_size_MHz": 2.13, "highest_NQR_line_MHz": 0.449}, "Ca2": {"Vzz_1e21_V_per_m2": -1.23, "asymmetry": 0.13, "Vzz_axis": "at 31° to its shortest bond (to Ge)", "isotope": "43Ca", "quadrupole_coupling_size_MHz": 1.21, "highest_NQR_line_MHz": 0.26}, "Ca3": {"Vzz_1e21_V_per_m2": 1.76, "asymmetry": 0.33, "Vzz_axis": "towards a neighbouring Ge", "isotope": "43Ca", "quadrupole_coupling_size_MHz": 1.73, "highest_NQR_line_MHz": 0.367}, "Ca4": {"Vzz_1e21_V_per_m2": 2.1, "asymmetry": 0.33, "Vzz_axis": "at 50° to its shortest bond (to Ge)", "isotope": "43Ca", "quadrupole_coupling_size_MHz": 2.07, "highest_NQR_line_MHz": 0.439}, "Ge1": {"Vzz_1e21_V_per_m2": 8.98, "asymmetry": 0.07, "isotope": "73Ge", "quadrupole_coupling_size_MHz": 42.6, "highest_NQR_line_MHz": 7.09}, "Ge2": {"Vzz_1e21_V_per_m2": 5.75, "asymmetry": 0.35, "isotope": "73Ge", "quadrupole_coupling_size_MHz": 27.2, "highest_NQR_line_MHz": 4.49}, "Ge3": {"Vzz_1e21_V_per_m2": -5.84, "asymmetry": 0.8, "isotope": "73Ge", "quadrupole_coupling_size_MHz": 27.7, "highest_NQR_line_MHz": 4.37}, "Ge4": {"Vzz_1e21_V_per_m2": 9.19, "asymmetry": 0.44, "isotope": "73Ge", "quadrupole_coupling_size_MHz": 43.5, "highest_NQR_line_MHz": 7.14}}}, "structure": {"cell": {"a": 7.386, "b": 22.338, "c": 8.07}, "sites": [["Ca", "4c", 0.186, 0.25, 0.0173], ["Ca", "8d", 0.0175, 0.1627, 0.6786], ["Ca", "8d", 0.1453, 0.6437, 0.8169], ["Ca", "8d", 0.1651, 0.5183, 0.1788], ["Ge", "4c", 0.078, 0.25, 0.3769], ["Ge", "4c", 0.3102, 0.25, 0.6039], ["Ge", "8d", 0.0036, 0.5544, 0.5402], ["Ge", "8d", 0.1851, 0.0976, 0.9722]], "relaxed_in": "r²SCAN", "starting_structure": "a measured one from the Crystallography Open Database"}, "ground_state": {"method": "r²SCAN", "program": "dft", "energy_above_hull_meV_per_atom": 14, "magnetic_order": "ferromagnetic", "kind_of_order_is_decided_in_this_method": false}, "notes_on_the_results": {"notes": ["At Ge1, Ge2, Ge3 and Ge4, a coarser mesh of k-points may change the gradient by up to a quarter, or by 0.04 × 10²¹ V/m² where it is small.", "Where the asymmetry is near 1, Vzz's sign and axis say little.", "The remaining notes are on the crystal's structure and ground state.", "The magnetic order is undecided, since a rougher run with opposed spins, which are slight within the atomic spheres, ended near or below parallel spins and wasn't followed up. DFT often gives a metal weak moments that the real one lacks, so this one's may not be real."]}, "run_times": {"this_property": ["r²SCAN single point with electric field gradients, 2 runs (52 atoms, spin-polarised): 4.8 min (50 k-points) and 7.3 min (80 k-points) on 16 vCPUs (AMD EPYC)."]}}